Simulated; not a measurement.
{"step": "SiH3* → SiH2* + H*", "face": "NiSi(111)", "about": "Part of a network of reactions for the thermal atomic layer deposition of NiSi on itself. The slab was cut from the crystal at rev-vdW-DF2's lattice (a = 5.156, b = 3.364, c = 5.600 Å), and is 8.2 Å thick, with its lowest 57% of atoms held and Ni and Si outermost. In rev-vdW-DF2 it had the lowest surface energy, by only 1 to 3%, of 39 endings of 9 low-index faces that aren't polar, each in its smallest cell, at chemical potentials midway between those of the film's equilibria with its two neighbouring solids. In rev-vdW-DF2's tests of this slab with Cl, CO and an adatom, a finer k-mesh than the energies' moved an energy of adsorption by up to 0.01 eV (0.8%), a wider cell (where the site was the same) by 0.009 eV (0.7%), and more held layers by 0.03 eV (2.3%), where the percentages are of those energies' mean size.", "method": "Plane-wave PAW DFT in our DFT code. rev-vdW-DF2 made the structures and vibrations, from starts that learned potentials proposed, and r²SCAN+rVV10, optB88-vdW and RPBE are single points on those structures. optB88-vdW is close kin to rev-vdW-DF2, so their agreement shows little, and RPBE has no dispersion, so it binds large fragments too weakly. A star marks what is adsorbed. Each fragment is alone in its cell on a clean face, where a film that grows is crowded and rough. Energies are electronic, with no zero-point energy unless they say so. The slab is Ni42Si48, with its lowest 51 atoms held, in a cell of 1.16 nm² by 25 Å, with a dipole correction. Its k-mesh is 2×2 shifted for structures and 3×3 shifted for energies, which are extrapolated from a Gaussian smearing of 0.2 eV. Each energy had a search for lower electronic states. rev-vdW-DF2's also tested for a magnet, and the other methods have spin only where it found one. Wavenumbers are with the slab held still, so by the reduced mass the stretch of a bond to one of its atoms is too low, by up to about half where that atom is much the lighter. Reactants and products are each at their lowest found, and apart, from runs that aren't among those timed here. Atoms count as bonded within 1.22 times the sum of their covalent radii plus 0.1 Å, and hollows of different stacking aren't told apart.", "search": "The learned potential PET-MAD began 18 scans and 40 guesses with the bonds half made, and refined the lowest, which it also tried at 24 other places. Another learned potential climbed from 32 copies of the lowest tops. DFT tried 2 of the lowest paths, and a lower one may exist. Moves between sites and conformers are taken to be faster than the step. One calculator jumped between all these structures, which is the likely cause of any warning on its trajectory's energy.", "known_errors": ["Against 15 barriers of small molecules on Ru, Rh, Ir and NiAl, derived from measurements (three are those of functionals that match molecular beams, one of them RPBE), the mean absolute error was 0.41 eV (46% of the mean size) in rev-vdW-DF2, 0.50 (55%) in r²SCAN+rVV10, 0.35 (39%) in optB88-vdW and 0.16 (18%) in RPBE. On average rev-vdW-DF2 put the 7 from the gas 0.56 eV (77%) too low, the 5 splittings on the surface 0.29 eV (31%) too low and the 3 recombinations 0.28 eV (22%) too high. In rev-vdW-DF2, 29 differences between them of over 0.2 eV (0.87 on average) were 58% off, and 86% had the right sign. So rev-vdW-DF2 missed our pass mark (0.2 eV and 25%, with differences under 50% off and 85% right in sign). RPBE met it. Trends between faces are barely tested. No measured case had a halogen, a precursor or a large ligand, or was on Mo or a silicide.", "A random 162 steps were searched again on PET-MAD alone, about three times as hard and from another seed. In rev-vdW-DF2 its top was over 0.1 eV lower (about 14% of a typical barrier) in 24, and that much higher in 11. Only 10 of the lower ones were converged saddles that lead to the products, and those were at most 0.5 eV lower.", "As a test of the program alone, VASP made r²SCAN+rVV10 single points on the same structures for 1099 steps of smaller fragments without spin. Its barriers differed from our DFT code's by a mean 0.004 eV (0.6% of their mean size), and by at most 0.03."], "outcome": "The top is a saddle that was converged on DFT's forces, with a negative curvature along its mode. DFT relaxations from its two sides gave the structures before and after it. Those could stop at 0.05 eV/Å, so either may be a shelf and no true minimum.", "top_above_the_reactants_eV": {"rev-vdW-DF2": 0.41, "r²SCAN+rVV10": 0.31, "optB88-vdW": 0.54, "RPBE": 0.5, "range": "0.23 eV, 52% of their mean size (0.23 eV without RPBE)"}, "reaction_energy_eV": {"rev-vdW-DF2": -0.44, "r²SCAN+rVV10": -0.56, "optB88-vdW": -0.39, "RPBE": -0.4, "range": "0.17 eV, 38% of their mean size (0.17 eV without RPBE)", "signs": "agree"}, "rates": {"about": "By transition-state theory, at kT/h over the highest in free energy of the top and the two sides, with no tunnelling, diffusion or count of equivalent paths. Where two fragments meet, a constant is per site, and is to be multiplied by both coverages. The adsorbate's atoms vibrate harmonically on a rigid slab, with imaginary modes and those under 50 cm⁻¹ raised to that, which understates the entropy of what is loosely bound.", "°C": [200, 300, 400], "forward": {"rev-vdW-DF2_zero_point_change_to_the_top_eV": -0.06, "rev-vdW-DF2_prefactor_over_the_top_at_300_°C_per_s": "1.2e+12", "log10_rate_constant_per_s": {"rev-vdW-DF2": [8.4, 9.1, 9.5], "r²SCAN+rVV10": [9.4, 9.9, 10.3], "optB88-vdW": [7.0, 7.9, 8.6], "RPBE": [7.4, 8.2, 8.8], "range": [2.4, 2.0, 1.7], "range_without_RPBE": [2.4, 2.0, 1.7]}}, "backward": {"rev-vdW-DF2_zero_point_change_to_the_top_eV": -0.05, "rev-vdW-DF2_prefactor_over_the_top_at_300_°C_per_s": "1.1e+13", "log10_rate_constant_per_s": {"rev-vdW-DF2": [4.5, 6.1, 7.1], "r²SCAN+rVV10": [4.3, 5.9, 7.0], "optB88-vdW": [3.6, 5.3, 6.5], "RPBE": [3.9, 5.5, 6.7], "range": [0.9, 0.8, 0.6], "range_without_RPBE": [0.9, 0.8, 0.6]}}}, "in_rev-vdW-DF2": {"apart": {"SiH3*": "Si to 1 Si", "H*": "H to 1 Si", "SiH2*": "Si to 2 Si"}, "along_the_path": {"before": {"eV_against_the_top_on_the_structures_mesh": -0.35, "parting_Si1–H2_Å": 1.59, "bonded": "Si to 1 Ni and 1 Si; H to 1 Ni"}, "top": {"eV_against_the_top_on_the_structures_mesh": 0.0, "parting_Si1–H2_Å": 2.18, "bonded": "Si to 1 Ni and 1 Si; H to 1 Ni"}, "after": {"eV_against_the_top_on_the_structures_mesh": -0.22, "parting_Si1–H2_Å": 2.97, "bonded": "Si to 1 Ni and 1 Si; H to 1 Ni and 1 Si"}}, "at_the_top": {"bonds_to_the_slab_Å": {"Si1–Si(s)": [2.29], "Si1–Ni(s)": [2.33], "H2–Ni(s)": [1.53]}, "own_bonds_Å": {"Si1–H3": 1.49, "Si1–H4": 1.49}, "bader_charge_e": 0.05, "bader_charges_e": {"Si1": 1.51, "H2": -0.19, "H3": -0.64, "H4": -0.64}, "work_function_eV": {"clean": 4.92, "with_it": 4.74}, "d_band_centre_of_the_bonded_atoms_when_clean_eV": -2.02, "largest_move_of_a_slab_atom_Å": 0.2, "wavenumbers_cm-1": "684i 89 205 339 428 443 513 571 904 1733 2130 2150", "structure_Å": "Si1 0.00 0.00 1.89; H2 1.40 -1.46 1.07; H3 1.12 0.34 2.82; H4 -1.20 -0.44 2.66; Ni(s) 0.55 -1.04 -0.12; Si(s) -0.18 1.36 0.06"}}, "run_times": ["a search for a fragment's poses with the learned potential PET-MAD (94 atoms): 210 s on 16 vCPUs (AMD EPYC).", "a search for a step's saddles with the learned potential PET-MAD (94 atoms): 1,060 s on 16 vCPUs (AMD EPYC).", "rev-vdW-DF2 search for a saddle and its ends in our DFT code, with the learned potential PET-MAD choosing the steps (94 atoms): 466 s on 16 vCPUs (AMD EPYC).", "rev-vdW-DF2 relaxation of a slab in our DFT code (90 atoms): 40 s on 16 vCPUs (AMD EPYC).", "rev-vdW-DF2 single point on a slab in our DFT code, with a search for lower electronic states, 3 runs (90 to 94 atoms): 27 to 295 s each on 16 vCPUs (AMD EPYC).", "r²SCAN+rVV10 single point on a slab in our DFT code, with a search for lower electronic states, 2 runs (90 to 94 atoms): 126 to 177 s each on 16 vCPUs (AMD EPYC).", "optB88-vdW single point on a slab in our DFT code, with a search for lower electronic states, 2 runs (90 to 94 atoms): 44 to 61 s each on 16 vCPUs (AMD EPYC).", "RPBE single point on a slab in our DFT code, with a search for lower electronic states, 2 runs (90 to 94 atoms): 29 to 50 s each on 16 vCPUs (AMD EPYC).", "searches for saddles and their ends with a learned potential, and not DFT (94 atoms): 19 s on one shared H100.", "rev-vdW-DF2 force constants of an adsorbate by finite differences in our DFT code (94 atoms): 378 s on 16 vCPUs (AMD EPYC)."]}